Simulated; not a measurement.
{"material": "amorphous Ga₁₆Se₈₄", "nominal_atomic_percent": {"Ga": 16.0, "Se": 84.0}, "how_its_cells_were_made": "A learned potential (a NEP) cooled 6 melts of about 100 atoms (starting temperature 1200 K) at 0.7 K/ps, under 0.3 GPa, and another, PET-MAD, annealed them. VASP, in r²SCAN+rVV10 without spin, then relaxed each glass's atoms and volume at 0 K. The melts were cooled under a load, which was chosen to bring six trial glasses near their measured densities. So fast a quench leaves more disorder than a real glass has, and the composition may really crystallise or unmix.", "cell": "Number 2 of 5. One cell's values scatter about the glass's.", "atoms_in_the_cell": {"Ga": 16, "Se": 84}, "structure": {"method": "A learned potential's quench, last relaxed in r²SCAN+rVV10 by our DFT code.", "cubic_cell_side_angstrom": 14.2, "positions_angstrom": {"Ga": [[12.72, 9.22, 1.52], [12.02, 12.73, 10.19], [0.59, 7.48, 9.32], [12.99, 9.33, 11.79], [10.71, 11.72, 13.68], [3.7, 7.7, 6.35], [9.62, 11.98, 7.34], [9.94, 7.99, 13.58], [0.74, 11.47, 2.82], [9.08, 4.17, 8.04], [3.6, 10.04, 4.13], [0.72, 9.43, 6.03], [9.37, 9.92, 10.51], [12.07, 9.6, 8.08], [13.33, 12.66, 6.54], [10.85, 1.22, 8.33]], "Se": [[10.91, 6.25, 2.34], [1.01, 9.16, 10.97], [2.57, 0.18, 7.55], [3.82, 1.12, 3.98], [0.56, 2.8, 12.66], [4.2, 7.11, 10.0], [4.1, 5.81, 2.07], [11.28, 11.17, 1.69], [12.74, 11.73, 12.31], [6.98, 5.98, 12.15], [13.91, 5.74, 10.7], [5.39, 0.79, 2.25], [10.91, 3.15, 6.95], [2.83, 12.19, 3.65], [8.18, 1.1, 4.62], [2.96, 4.7, 3.8], [13.5, 7.84, 7.25], [11.98, 7.98, 3.47], [9.57, 13.86, 13.45], [3.34, 12.53, 10.38], [0.66, 0.26, 6.18], [5.62, 1.35, 11.51], [10.26, 9.83, 6.65], [2.76, 11.74, 12.45], [9.53, 13.77, 3.18], [4.49, 3.22, 4.78], [7.45, 12.59, 6.52], [12.89, 3.08, 14.0], [6.2, 12.82, 13.06], [7.05, 7.33, 4.76], [11.07, 2.82, 12.36], [9.11, 6.46, 5.59], [5.48, 6.15, 6.07], [8.3, 10.36, 3.57], [0.94, 4.51, 6.3], [8.98, 7.27, 1.42], [2.41, 5.07, 0.52], [11.34, 8.55, 10.16], [5.04, 8.97, 2.55], [6.41, 7.68, 13.72], [7.07, 3.17, 7.08], [2.15, 10.57, 7.59], [8.89, 3.33, 10.36], [7.39, 9.04, 9.48], [9.25, 6.34, 11.78], [3.57, 5.6, 11.61], [3.92, 1.84, 13.02], [0.86, 9.54, 1.43], [11.02, 0.97, 2.19], [7.19, 10.41, 5.62], [9.01, 10.11, 12.9], [12.51, 1.32, 4.09], [13.78, 13.16, 1.53], [7.78, 13.42, 0.67], [11.11, 13.71, 6.52], [4.96, 9.01, 12.46], [6.54, 10.7, 2.01], [14.01, 2.88, 3.26], [2.13, 6.77, 13.21], [7.58, 4.14, 2.39], [12.67, 4.56, 9.07], [4.12, 12.87, 14.16], [2.64, 6.49, 8.25], [13.56, 4.78, 4.58], [5.83, 4.11, 8.82], [4.27, 10.07, 6.6], [10.07, 4.32, 13.89], [12.35, 7.86, 13.66], [0.79, 0.47, 12.87], [13.41, 10.89, 4.78], [6.05, 10.4, 10.85], [8.73, 1.12, 9.6], [13.52, 11.49, 8.67], [0.06, 3.19, 8.04], [12.47, 0.84, 10.08], [9.66, 12.23, 9.82], [9.03, 3.14, 3.96], [4.96, 2.59, 0.81], [1.99, 0.28, 9.83], [2.06, 8.09, 4.55], [7.99, 3.32, 0.22], [9.09, 6.56, 7.93], [1.5, 0.22, 0.91], [4.52, 2.36, 9.59]]}}, "density": {"method": "The volume that VASP's r²SCAN+rVV10 gave after the learned potential's quench.", "known_error": "It was about 4% under the measured density in 32 chalcogenide glasses and films.", "g_per_cm3": 4.49}, "thermal_conductivity": {"method": "Calculated by the harmonic theory of Allen and Feldman, in r²SCAN+rVV10 without spin, by our plane-wave PAW DFT code. That relaxed the cell's atoms again at its volume, to 0.003 eV/Å, and found its force constants by perturbation theory, at 420 eV and Γ. They were interpolated to 4×4×4 wavevectors. The long-ranged forces of the Born charges are left out in this cell, where the filled and empty levels at that k-point, which may be a defect's, lie within 0.5 eV, and the levels there are smeared by 0.05 eV. A mode's diffusivity sums its couplings to the others by the heat flux, and we gave that sum's delta function a Gaussian's standard deviation of 0.37 meV, which is four spacings of the lower half of the modes. The modes have Bose–Einstein statistics, and the structure is frozen at every temperature. Anharmonicity, the long free paths of sound waves, any electrons' heat and a film's interfaces are left out.", "known_error": "It usually reads low, and it failed its check on changes. For about 35 chalcogenide glasses and films at room temperature, it gave a median of about 0.75 of the measured value, and 0.6 to 1.15 for eight in ten. Most bulk selenides read about 0.7, as did Ge₂Sb₂Te₅, the best-measured film, while one laboratory's films and two Te-rich glasses mostly read high. It followed the changes among bulk Ge–Ga–Se glasses, but among like tellurides it did worse than assuming none. Other temperatures are unchecked, and many such glasses soften or crystallise below 600 K.", "at_300_k_w_per_m_k": 0.152, "along_x_y_and_z_at_300_k_w_per_m_k": [0.155, 0.149, 0.153], "by_temperature_w_per_m_k": {"100 K": 0.138, "150 K": 0.146, "200 K": 0.15, "250 K": 0.151, "300 K": 0.152, "400 K": 0.153, "500 K": 0.154, "600 K": 0.154}}, "notes_on_the_results": {"remarks": ["One melt gave no relaxation. The relaxation stalled."]}, "run_times": ["r²SCAN+rVV10 relaxation, perturbation theory and Allen–Feldman sums in our DFT code (100 atoms): 3,659 s on 16 vCPUs (AMD EPYC)."]}